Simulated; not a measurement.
{"formula": "Y6C2O3N", "space_group": "C2/m", "property": "optical response and colour of a metal", "method": {"name": "r²SCAN", "program": "dft", "known_error": "In our tests on 21 metals, its reflectance near 633 nm missed the measured one by 4 percentage points in the median, but by 19 to 28 in copper, TiN and AuAl₂, and in an earlier test by 38 in VN."}, "notes": ["The spectrum is that of independent particles, without local fields or spin–orbit coupling. The free electrons' damping isn't calculated, but taken as 0.1 eV. The transitions between bands are smeared by 0.1 eV, and their lifetimes, which would smooth peaks and dips, are left out.", "A reflectance is a flat surface's at normal incidence, and the colour is that of its mirror reflection in daylight. They and ε are means over polarisations. The film is free-standing and has that mean ε, and the sunlight is AM1.5G. The sphere is far smaller than the wavelength, and a value for a range is a mean over photon energy.", "The lowest plasmon is taken as the first energy at which ε₁ rises through zero with an ε₂ under 2, or under 5 if that zero is sharp. The strongest peak of energy loss can lie far higher."], "values": {"unscreened_plasma_energy_of_free_electrons_eV": 3.76, "least_unscreened_plasma_energy_over_polarisations_eV": 3.68, "polarisation_of_plasmon_and_onset": "none, as they are those of the mean ε", "lowest_plasmon_eV": 1.31, "interband_onset_eV": null, "width_of_clear_window_above_plasmon_eV": 0.18, "reflectance_percent": {"450 nm": 22, "550 nm": 23, "633 nm": 21, "650 nm": 21}, "permittivity_at_633_nm": {"ε1": 5.4, "ε2": 3.6}, "interband_ε2": {"0.5 eV": 1.1, "0.75 eV": 0.31, "1 eV": 0.13, "1.25 eV": 0.12, "1.5 eV": 1.0, "2 eV": 3.6, "3 eV": 4.0, "5 eV": 3.2}, "colour_CIELAB": {"L*": 55, "a*": -3, "b*": 1, "C*": 3}, "sunlight_absorbed_by_an_opaque_piece_percent": 64, "daylight_through_a_10_nm_film_percent": 63, "width_of_hyperbolic_range_eV": 0.0, "absorption_of_a_small_sphere_in_water_um2_per_um3": {"400 to 700 nm": 13, "700 to 1350 nm": 20}, "mean_interband_ε2_from_800_to_2500_nm": 0.39}, "structure": {"cell": {"a": 6.037, "b": 10.46, "c": 6.013, "beta": 109.54}, "sites": [["Y", "4i", 0.2473, 0, 0.241], ["Y", "8j", 0.247, 0.3335, 0.2418], ["C", "4g", 0, 0.1668, 0], ["O", "2c", 0, 0, 0.5], ["O", "4h", 0, 0.3333, 0.5], ["N", "2b", 0, 0.5, 0]], "relaxed_in": "r²SCAN", "starting_structure": "a calculated one from the Alexandria database"}, "ground_state": {"method": "r²SCAN", "program": "dft", "energy_above_hull_meV_per_atom": 0, "magnetic_order": "none"}, "notes_on_the_results": {"notes": ["The free electrons' plasma energy is 3.76 eV (3.9 perpendicular to the bc plane, 3.7 along b and 3.7 along c). With the transitions between bands, the lowest plasmon lies at 1.31 eV, where the mean ε₁ rises through zero and ε₂, with the free electrons' part, is 0.84.", "Up to 8 eV, the mean ε₂ of the transitions between bands has local peaks of 4.6 at 2.4 eV and 6.8 at 7.6 eV. It is already over 1 at 0.3 eV, the lowest energy that is looked at, so no onset is given. But it falls under 1 higher up. Counting only energies below 5 eV, it stays there longest from 0.52 eV, and that stretch ends at 1.49 eV. It stays under 1 from the plasmon up to 1.49 eV, which is a clear window of 0.18 eV.", "At 633 nm, depending on the polarisation, the reflectance runs from 19 to 23%, a contrast of 3 points by the unrounded values.", "Between 0.5 and 5 eV, a small sphere of it in water absorbs with its most prominent peak at 1.14 eV, where its cross-section for each volume is 117 μm² per μm³ and ε is −3.4 + 0.97i. The sphere's plasmon needs ε₁ near −3.5 and a small ε₂."]}, "run_times": {"this_property": ["r²SCAN single point with independent-particle optics (12 atoms, 7×7×7 k-mesh, 136 bands, k·p interpolation between the k-points): 47 s on 16 vCPUs (AMD EPYC)."]}}